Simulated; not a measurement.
{"formula": "BaSr3Al8", "space_group": "P3m1", "property": "electric field gradients and quadrupole couplings", "method": {"name": "r²SCAN", "program": "dft", "known_error": "In our tests on 74 crystals, 83 quadrupole couplings of various elements lay typically 10% from the measured ones, and within 25% four times in five, though small ones can be far off."}, "notes": ["The gradients are for atoms at rest. Vzz is the tensor's principal value of largest size. A coupling is the size of eQVzz/h, for the isotope's tabulated quadrupole moment Q (Stone, IAEA, INDC(NDS)-0833, 2021). A site's number counts its element's sites in the structure's order."], "caution": "Some of these results are doubtful; see the notes after them.", "structure": {"cell": {"a": 5.912, "c": 9.636}, "sites": [["Ba", "1a", 0, 0, 0], ["Sr", "1a", 0, 0, 0.3654], ["Sr", "1b", "1/3", "2/3", 0.5012], ["Sr", "1b", "1/3", "2/3", 0.8673], ["Al", "1c", "2/3", "1/3", 0.4381], ["Al", "1c", "2/3", "1/3", 0.9366], ["Al", "3d", 0.4988, 0.5012, 0.1882], ["Al", "3d", 0.8332, 0.1668, 0.6796]], "relaxed_in": "r²SCAN", "starting_structure": "a calculated one from the Alexandria database"}, "values": {"sites": {"Ba": {"Vzz_1e21_V_per_m2": 2.12, "asymmetry": 0.0, "isotope": "137Ba", "quadrupole_coupling_size_MHz": 12.1, "highest_NQR_line_MHz": 6.05}, "Sr1": {"Vzz_1e21_V_per_m2": 1.17, "asymmetry": 0.0, "isotope": "87Sr", "quadrupole_coupling_size_MHz": 8.59, "highest_NQR_line_MHz": 1.43}, "Sr2": {"Vzz_1e21_V_per_m2": 1.14, "asymmetry": 0.0, "isotope": "87Sr", "quadrupole_coupling_size_MHz": 8.37, "highest_NQR_line_MHz": 1.4}, "Sr3": {"Vzz_1e21_V_per_m2": -0.2, "asymmetry": 0.0, "isotope": "87Sr", "quadrupole_coupling_size_MHz": 1.46, "highest_NQR_line_MHz": 0.244}, "Al1": {"Vzz_1e21_V_per_m2": 1.21, "asymmetry": 0.0, "Vzz_axis": "along c", "isotope": "27Al", "quadrupole_coupling_size_MHz": 4.28, "highest_NQR_line_MHz": 1.28}, "Al2": {"Vzz_1e21_V_per_m2": 1.69, "asymmetry": 0.0, "Vzz_axis": "along c", "isotope": "27Al", "quadrupole_coupling_size_MHz": 5.97, "highest_NQR_line_MHz": 1.79}, "Al3": {"Vzz_1e21_V_per_m2": 1.01, "asymmetry": 0.84, "Vzz_axis": "at 31° to its shortest bond (to Al)", "isotope": "27Al", "quadrupole_coupling_size_MHz": 3.57, "highest_NQR_line_MHz": 0.971}, "Al4": {"Vzz_1e21_V_per_m2": 0.91, "asymmetry": 0.46, "Vzz_axis": "at 63° to its shortest bond (to Al)", "isotope": "27Al", "quadrupole_coupling_size_MHz": 3.22, "highest_NQR_line_MHz": 0.929}}}, "ground_state": {"method": "r²SCAN", "program": "dft", "energy_above_hull_meV_per_atom": 59, "magnetic_order": "none"}, "notes_on_the_results": {"notes": ["At Al3, a coarser mesh of k-points changes the gradient by 6%.", "At Al4, a coarser mesh of k-points changes the gradient by 6%.", "By Löwdin's projections, Al1's p orbital along the axis of Vzz holds 0.62 electrons, and the two across it 0.76 each on average; Al2's p orbital along the axis of Vzz holds 0.59 electrons, and the two across it 0.73 each on average; Al3's p orbital along the axis of Vzz holds 0.63 electrons, and the two across it 0.74 each on average. These counts move charge from anions to cations, so they compare only between sites with like neighbours, and to about 0.03 electron. In our tests an imbalance of under 0.2 electron followed the gradient poorly.", "At Ba, Sr1, Sr2 and Sr3, a coarser mesh of k-points may change the gradient by up to a quarter, or by 0.04 × 10²¹ V/m² where it is small.", "Where the asymmetry is near 1, Vzz's sign and axis say little.", "The remaining notes are on the crystal's structure and ground state.", "Another structure of this formula, one from Alexandria in space group R3m, lies 22 meV per atom below the crystal."]}, "run_times": {"this_property": ["r²SCAN single point with electric field gradients (12 atoms, 847 k-points): 7 s on 16 vCPUs (AMD EPYC).", "r²SCAN single point with electric field gradients (12 atoms, 375 k-points): 21 s on 4 vCPUs (Intel Xeon).", "r²SCAN single point (12 atoms, 450 k-points): 8 s on 16 vCPUs (AMD EPYC).", "Together these used 5.4 vCPU-minutes."]}}